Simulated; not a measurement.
{"formula": "Ca2Mg5Ag5", "space_group": "Pmmm", "property": "optical response and colour of a metal", "method": {"name": "r²SCAN", "program": "dft", "known_error": "In our tests on 21 metals, its reflectance near 633 nm missed the measured one by 4 percentage points in the median, but by 19 to 28 in copper, TiN and AuAl₂, and in an earlier test by 38 in VN."}, "notes": ["The spectrum is that of independent particles, without local fields or spin–orbit coupling. The free electrons' damping isn't calculated, but taken as 0.1 eV. The transitions between bands are smeared by 0.1 eV, and their lifetimes, which would smooth peaks and dips, are left out.", "A reflectance is a flat surface's at normal incidence, and the colour is that of its mirror reflection in daylight. They and ε are means over polarisations. The film is free-standing and has that mean ε, and the sunlight is AM1.5G. The sphere is far smaller than the wavelength, and a value for a range is a mean over photon energy.", "r²SCAN puts the filled d bands of Ag too high, so any transitions from them begin too low, in a true metal by some tenths of an eV.", "The lowest plasmon is taken as the first energy at which ε₁ rises through zero with an ε₂ under 2, or under 5 if that zero is sharp. The strongest peak of energy loss can lie far higher. Over 8 eV ε₁ often grazes zero, so the plasmon can be many eV wide, and another zero could have counted. Its energy hasn't been tested against measurement."], "structure": {"cell": {"a": 4.578, "b": 5.903, "c": 9.895}, "sites": [["Ca", "1a", 0, 0, 0], ["Ca", "1g", 0, 0.5, 0.5], ["Mg", "1d", 0.5, 0, 0.5], ["Mg", "4v", 0.5, 0.2505, 0.2395], ["Ag", "1f", 0.5, 0.5, 0], ["Ag", "2q", 0, 0, 0.3312], ["Ag", "2r", 0, 0.5, 0.1678]], "relaxed_in": "r²SCAN", "starting_structure": "a calculated one from the Alexandria database"}, "values": {"unscreened_plasma_energy_of_free_electrons_eV": 5.96, "least_unscreened_plasma_energy_over_polarisations_eV": 5.25, "polarisation_of_plasmon_and_onset": "along a", "lowest_plasmon_eV": 8.82, "interband_onset_eV": null, "reflectance_percent": {"450 nm": 71, "550 nm": 76, "633 nm": 82, "650 nm": 84}, "permittivity_at_633_nm": {"ε1": -14, "ε2": 6.1}, "interband_ε2": {"0.5 eV": 80, "0.75 eV": 39, "1 eV": 22, "1.25 eV": 16, "1.5 eV": 11, "2 eV": 5.7, "3 eV": 3.5, "5 eV": 3.4}, "plasmonic_quality_−ε1/ε2_at_633_nm": 2.3, "colour_CIELAB": {"L*": 90, "a*": 2, "b*": 5, "C*": 5}, "sunlight_absorbed_by_an_opaque_piece_percent": 18, "daylight_through_a_10_nm_film_percent": 45, "width_of_hyperbolic_range_eV": 0.0, "absorption_of_a_small_sphere_in_water_um2_per_um3": {"400 to 700 nm": 30, "700 to 1350 nm": 2.3}, "mean_interband_ε2_from_800_to_2500_nm": 29}, "ground_state": {"method": "r²SCAN", "program": "dft", "energy_above_hull_meV_per_atom": 46, "magnetic_order": "none"}, "notes_on_the_results": {"notes": ["The free electrons' plasma energy is 5.96 eV (7.1 along a, 5.3 along b and 5.3 along c). The plasmon is given for light polarised along a, where the crystal conducts best. With the transitions between bands, the lowest plasmon lies at 8.82 eV, where that polarisation's ε₁ rises through zero and ε₂, with the free electrons' part, is 0.78.", "For light polarised along a, the ε₂ of the transitions between bands is already over 1 at 0.3 eV, the lowest energy that is looked at, so no onset is given. A clear window, in which it stays under 1 just above the plasmon, is looked for only where the plasmon lies under 5 eV.", "At 633 nm, by axis, ε is −15 + 3.3i along a, −13 + 8.0i along b and −14 + 7.0i along c. Depending on the polarisation, it reflects 90% along a, 76% along b and 80% along c, a contrast of 14 points.", "The absorption of a small sphere of it in water has no strong, clear peak between 0.5 and 5 eV, but rises to 114 μm² per μm³ by 5 eV. The sphere's plasmon needs ε₁ near −3.5 and a small ε₂."]}, "run_times": {"this_property": ["r²SCAN single point with independent-particle optics (12 atoms, 240 k-points, 120-point k-mesh for the optics, 171 bands, k·p interpolation between the k-points): 1.9 min on 4 vCPUs (AMD EPYC)."]}}